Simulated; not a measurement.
{"formula": "Ti8TaBi2", "space_group": "C2/m", "property": "magnetic ground state among collinear orders", "method": {"name": "r²SCAN", "program": "dft", "known_error": "On metals with no moment on V to Ni or in an f shell in our tests, it told rightly whether a magnet has a net moment or is an antiferromagnet in 4 of 7, gave moments to 7 of 18 that have no magnetic order, and made weak magnets' moments several times too large. Its competing phases and elements may have used any of our builds. Put on one zero, their energies agreed within 0.13 meV per atom in nine of ten, but about one magnetic run in fifty ended in another state."}, "notes": ["The moments are spins alone, and a site's is that within a sphere whose radius is about 0.4 of its atom's shortest bond.", "A label such as Ti1 counts that element's sites, in the structure's order.", "The values with spin–orbit coupling rest on a further run, with no atom moved and the spins started along c. All the others leave it out.", "r²SCAN can give a metal moments that are too large, or that the real one lacks, and can choose the wrong order."], "caution": "Some of these results are doubtful; see the notes after them.", "structure": {"cell": {"a": 13.679, "b": 4.792, "c": 7.425, "beta": 123.02}, "sites": [["Ti", "4i", 0.0829, 0, 0.4405], ["Ti", "4i", 0.1753, 0, 0.8872], ["Ti", "4i", 0.3721, 0, 0.834], ["Ti", "4i", 0.4598, 0, 0.2599], ["Ta", "2a", 0, 0, 0], ["Bi", "4i", 0.2769, 0, 0.3442]], "relaxed_in": "r²SCAN", "starting_structure": "a calculated one from the Alexandria database"}, "values": {"magnetic_order": "antiferromagnetic", "kind_of_order_is_decided_in_this_method": true, "net_moment_μB_per_formula_unit": 0.0, "site_moments_μB": {"Ti1": [0.67, -0.67], "Ti2": [0.72, -0.72], "Ti3": [0.09, -0.09], "Ti4": [0.65, -0.65], "Ta": [0.15, -0.15]}, "with_spin_orbit": {"sizes_of_spin_moments_μB": {"Ti": {"from": 0.1, "to": 0.72}, "Ta": 0.15}}, "without_it_on_the_same_k_points": {"sizes_of_spin_moments_μB": {"Ti": {"from": 0.09, "to": 0.72}, "Ta": 0.15}}, "list_of_orders": [{"order": "spins opposed in none of the Ti3–Ti4 pairs at 2.70 Å, all of the Ti1–Ti1 pairs at 2.80 Å, all of the Ta–Ti1 pairs at 2.81 Å, none of the Ti1–Ti4 pairs at 2.82 Å, all of the Ti2–Ti4 pairs at 2.84 Å and all of the Ti2–Ti3 pairs at 2.92 Å", "energy_meV_per_magnetic_atom": -4.9}, {"order": "spins opposed in none of the Ti3–Ti4 pairs at 2.70 Å, all of the Ti1–Ti1 pairs at 2.80 Å, half of the Ta–Ti1 pairs at 2.81 Å, half of the Ti1–Ti4 pairs at 2.82 Å, none of the Ti2–Ti4 pairs at 2.84 Å and none of the Ti2–Ti3 pairs at 2.92 Å", "energy_meV_per_magnetic_atom": -1.0}, {"order": "spins opposed in none of the Ti3–Ti4 pairs at 2.70 Å, none of the Ti1–Ti1 pairs at 2.80 Å, none of the Ta–Ti1 pairs at 2.81 Å, all of the Ti1–Ti4 pairs at 2.82 Å, none of the Ti2–Ti4 pairs at 2.84 Å and none of the Ti2–Ti3 pairs at 2.92 Å", "energy_meV_per_magnetic_atom": 0}, {"order": "spins opposed in all of the Ti3–Ti4 pairs at 2.70 Å, all of the Ti1–Ti1 pairs at 2.80 Å, half of the Ti1–Ti4 pairs at 2.82 Å, half of the Ti2–Ti4 pairs at 2.84 Å and all of the Ti2–Ti3 pairs at 2.92 Å (0.4 μB on Ti and no moment on Ta)", "energy_meV_per_magnetic_atom": 10.5}]}, "ground_state": {"method": "r²SCAN", "program": "dft", "energy_above_hull_meV_per_atom": 21}, "notes_on_the_results": {"notes": ["By their coarse meshes of k-points, the list's energies can be several meV off.", "Spins are parallel out to 2.81 Å, and opposed in all of the Ti1–Ti1 pairs at 2.85 Å and in all of the Ti2–Ti4 pairs at 2.85 Å.", "This is the lowest state found from 56 collinear starts. The list's distances and energies, per magnetic atom, are from rougher runs with fewer k-points, on the structure relaxed from parallel spins. The order that ends lowest has all of Ti1–Ti1 at 2.80 Å, none of Ti1–Ti4 at 2.82 Å and all of Ti2–Ti4 at 2.84 Å opposed. With the two compared states relaxed and with the full k-points, this state lies 16.1 meV per magnetic atom below the state that parallel spins led to. Some spins of a parallel start turned over by themselves, so there is no relaxed parallel state to compare with. The list leaves out further states, from +0.3 up. The atoms that count as magnetic here are 3/4 of the Ti.", "This order ends lower than any in the list, after a relaxation that strains the crystal by up to 1.4% and shifts atoms by up to 0.08 Å."]}}